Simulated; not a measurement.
{"formula": "KCuS", "space_group": "Pnma", "property": "lattice thermal conductivity", "of": {"temperature_K": 300}, "method": {"name": "the phonons' Boltzmann equation with three-phonon, four-phonon and isotope scattering, and wave-like tunnelling between branches, on forces from r²SCAN+rVV10", "program": "The DFT code, phono3py 4.13 and FourPhonon 1.3, with our own scripts for the force constants", "known_error": "In our test of r²SCAN near 300 K on 44 crystals that are bonded in three dimensions, it lay typically 13% above single crystals' measured values and 50% above polycrystals', and one in ten was off by a factor of 2."}, "notes": ["The crystal is taken as perfectly ordered, and any mixing of its elements on one kind of site, as in a solid solution, would usually lower the conductivity, and greatly if their masses differ widely.", "The conductivity is a mean over directions, for the perfect lattice as it is at 0 K, whether or not that survives to this temperature.", "The force constants were fitted to the forces in 118 randomly displaced supercells, with Born charges found by perturbation theory with r²SCAN.", "The strongest bonds set the cubic forces' share, which says little of a loosely held atom.", "The carriers' medians are weighted by the heat that each mode carries, and that of the free path needn't be the product of the other two. These medians follow whichever modes still carry the heat, so more scattering can raise them.", "The carriers' speed along a direction is only its part that way, and the figures that name no direction are of the mean.", "Branches are counted from the lowest at each wavevector.", "The phonons' mesh has 715 wavevectors, and a listed mode's share of the heat is that of all its equivalent wavevectors together. The modes nearest Γ also stand for the longer waves that the mesh misses, so their shares, and those of the lowest frequencies, depend on the mesh. The four-phonon rates are sampled at random, so the lifetime and share of a mode that is scattered mostly that way can be far off.", "Tunnelling between branches is in the conductivity, and is left out of the shares of the heat and of the medians.", "Wavevectors q are in the reciprocal axes of the conventional cell.", "The remaining notes are on the crystal's structure and ground state.", "A real form can lie above another if it is made at high pressure or temperature. DFT can also misrank two forms, as r²SCAN puts rutile above anatase, and hcp Co above bcc.", "r²SCAN+rVV10 puts Cu's and Ag's filled d levels too high, so such a compound's gap is typically 0.6 to 1.1 eV too narrow, and can close."], "caution": "Some of these results are doubtful; see the notes after them.", "values": {"conductivity_W_per_m_K": 1.7, "conductivity_by_axis_W_per_m_K": {"a": 1.1, "b": 2.7, "c": 1.2}, "isotopically_pure_conductivity_W_per_m_K": 1.7, "conductivity_in_100_nm_grains_W_per_m_K": 1.4, "conductivity_by_axis_within_one_100_nm_grain_W_per_m_K": {"a": 0.88, "b": 2.3, "c": 0.9}, "frequency_below_which_heat_is_carried_in_100_nm_grains_cm-1": {"50%": 39, "90%": 103}, "percent_of_heat_by_the_lowest_three_branches_in_100_nm_grains": 49, "lattice_thermal_diffusivity_mm2_per_s": 1.2, "isochoric_heat_capacity_MJ_per_m3_K": 1.35, "heat_carriers": {"median_free_path_nm": 13, "median_speed_km_per_s": 1.7, "median_lifetime_ps": 7.7, "percent_of_heat_capacity_that_carries_half_the_heat": 2.7}, "heat_carriers_along_the_best_direction": {"median_speed_km_per_s": 1.7, "median_lifetime_ps": 5.5, "percent_of_heat_capacity_that_carries_half_the_heat": 2.3}, "heat_carriers_along_the_worst_direction": {"median_speed_km_per_s": 1.1, "median_lifetime_ps": 8.9, "percent_of_heat_capacity_that_carries_half_the_heat": 0.91}, "frequency_below_which_heat_is_carried_cm-1": {"50%": 34, "90%": 81}, "percent_of_heat_by_frequency_cm-1": {"0 to 20": 25, "20 to 40": 35, "40 to 60": 20, "60 to 80": 10, "80 to 100": 2, "100 to 120": 2, "120 to 140": 2, "over 140": 4}, "percent_of_heat_by_branch": {"1": 21, "2": 21, "3": 15, "4": 12, "5": 11, "6": 6, "7 to 36": 15}, "modes_that_carry_the_most_heat": [{"branch": 3, "at": "q = (0, 0, 1/11)", "equivalent_wavevectors": 2, "frequency_cm-1": 14, "speed_km_per_s": 2.8, "lifetime_ps": 64, "percent_of_heat": 1.8}, {"branch": 2, "at": "q = (0, 1/13, 0)", "equivalent_wavevectors": 2, "frequency_cm-1": 9, "speed_km_per_s": 1.9, "lifetime_ps": 130, "percent_of_heat": 1.8}, {"branch": 3, "at": "q = (0, 1/13, 1/11)", "equivalent_wavevectors": 4, "frequency_cm-1": 25, "speed_km_per_s": 3.5, "lifetime_ps": 21, "percent_of_heat": 1.7}, {"branch": 1, "at": "q = (0, 0, 1/11)", "equivalent_wavevectors": 2, "frequency_cm-1": 9, "speed_km_per_s": 1.8, "lifetime_ps": 140, "percent_of_heat": 1.5}, {"branch": 2, "at": "q = (1/5, 0, 1/11)", "equivalent_wavevectors": 4, "frequency_cm-1": 11, "speed_km_per_s": 1.5, "lifetime_ps": 84, "percent_of_heat": 1.4}, {"branch": 3, "at": "q = (1/5, 1/13, 0)", "equivalent_wavevectors": 4, "frequency_cm-1": 25, "speed_km_per_s": 3.2, "lifetime_ps": 17, "percent_of_heat": 1.3}, {"branch": 1, "at": "q = (1/5, 1/13, 1/11)", "equivalent_wavevectors": 8, "frequency_cm-1": 10, "speed_km_per_s": 1.9, "lifetime_ps": 29, "percent_of_heat": 1.3}, {"branch": 4, "at": "q = (1/5, 0, 1/11)", "equivalent_wavevectors": 4, "frequency_cm-1": 26, "speed_km_per_s": 3.0, "lifetime_ps": 17, "percent_of_heat": 1.2}], "heat_capacity_weighted_anharmonic_linewidth_percent_of_frequency": 3.9, "cubic_forces_at_classical_thermal_displacements_percent_of_harmonic": 25, "four_phonon_percent_of_heat_carrying_phonons_scattering": 21, "tunnelling_percent_of_conductivity": 9}, "structure": {"cell": {"a": 10.629, "b": 5.224, "c": 6.179}, "sites": [["K", "4c", 0.1556, 0.25, 0.4791], ["Cu", "4a", 0, 0, 0], ["S", "4c", 0.4114, 0.25, 0.7278]], "relaxed_in": "r²SCAN+rVV10", "starting_structure": "a calculated one from the Materials Project"}, "ground_state": {"method": "r²SCAN+rVV10", "program": "dft", "energy_above_hull_meV_per_atom": 24, "magnetic_order": "none"}, "notes_on_the_results": {"notes": ["The conductivity would be 28% higher without four-phonon scattering, and 2% lower in the relaxation-time approximation.", "Our own correction for the longest sound waves, which phono3py's mesh samples poorly, gives 8% of the conductivity.", "The grains' walls are taken to scatter every phonon. The conductivity in grains includes 0.15 W/(m K) of tunnelling, which was calculated again with the walls' scattering added to the modes' widths. The values by axis within one grain include tunnelling.", "Tunnelling isn't calculated again for the mean values without four-phonon scattering and with one isotope of each element, but is held at 0.14 W/(m K).", "By the fitted force constants, the lowest optical mode at Γ is 23 cm⁻¹, moving the atoms mostly along b, with 53% of its kinetic energy on Cu, 24% on S and 23% on K; and the lowest mode of the waves that double the cell, at q = (1/2, 0, 0), is 16 cm⁻¹, moving the atoms mostly along b, with 50% of its kinetic energy on Cu, 26% on K and 24% on S. Under 40 cm⁻¹ the fit can be off by tens of cm⁻¹, and can hide a weak instability. A mode can be low because its atoms are heavy, so these shares needn't show which atom is held most loosely.", "A separate calculation of its harmonic spectrum, by frozen waves, found no imaginary mode at its own wavevectors.", "The remaining notes are on the crystal's structure and ground state.", "Another structure of this formula, one from Alexandria in space group Cmcm, lies 12 meV per atom below the crystal."]}, "run_times": {"this_property": ["Drawing of randomly displaced supercells: 1 s on 4 vCPUs (AMD EPYC).", "r²SCAN+rVV10 single point, 122 runs: from 8 s (36 atoms, 2×2×2 k-mesh) to 30 s (60 atoms, 12 k-points) on 16 vCPUs (AMD EPYC), summing to 30 min.", "r²SCAN DFPT permittivity and Born charges with their ground state (12 atoms, 48 k-points, further k-points of its own for the field's response): 45 s on 16 vCPUs (AMD EPYC).", "phono3py and FourPhonon, phonon Boltzmann transport with three-phonon scattering and randomly sampled four-phonon processes, after a fit of force constants to given forces (12 atoms, 715 three-phonon q-points): 2.9 min on 16 vCPUs (AMD EPYC).", "Together these used 9.0 vCPU-hours."]}}